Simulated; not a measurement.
{"formula": "La2(C4O4)(SO4)2·4H2O", "space_group": "P2_1/c", "property": "refractive index and optical absorption", "method": {"name": "r²SCAN+rVV10 by independent particles, moved to HSE06's gap, without excitons, local fields, phonons or spin–orbit coupling", "program": "dft", "known_error": "In our tests on 54 crystals with direct gaps over 1.2 eV, it missed the refractive index measured below the gap by 3% on average, while Abbe numbers were about a quarter too high, and absorption near the edge was often only half the measured."}, "notes": ["The remaining notes are on the crystal's structure and ground state.", "The gap in r²SCAN+rVV10 is typically 20 to 30% too narrow, by our tests."], "values": {"refractive_index_at_long_wavelengths": 1.72, "electronic_permittivity": 2.97, "refractive_index_at_589_nm": 1.76, "refractive_index_at_589_nm_by_polarisation": {"along b": 1.7, "at 24° from a": 1.74, "at 52° from c": 1.82}, "birefringence_at_long_wavelengths": 0.105, "birefringence_at_589_nm": 0.119, "abbe_number": 31, "onset_of_direct_absorption_at_1_per_μm_eV": 4.55, "onset_above_band_gap_eV": 0.09, "onset_of_direct_absorption_at_10_per_μm_eV": 4.97, "direct_absorption_at_589_nm_per_μm": 0, "efficiency_of_an_ideal_solar_cell_0.5_μm_thick_by_direct_absorption_percent": 0.0}, "structure": {"cell": {"a": 6.496, "b": 10.899, "c": 10.789, "beta": 117.92}, "sites": [["La", "4e", 0.0602, 0.1583, 0.3921], ["H", "4e", 0.0555, 0.5214, 0.6607], ["H", "4e", 0.1363, 0.1037, 0.1285], ["H", "4e", 0.3036, 0.1006, 0.7011], ["H", "4e", 0.4586, 0.2091, 0.7031], ["C", "4e", 0.3623, 0.0566, 0.9834], ["C", "4e", 0.4184, 0.5238, 0.3948], ["S", "4e", 0.2729, 0.6762, 0.9625], ["O", "4e", 0.1252, 0.0572, 0.2021], ["O", "4e", 0.1433, 0.5634, 0.9668], ["O", "4e", 0.1953, 0.7107, 0.8152], ["O", "4e", 0.1911, 0.1231, 0.9618], ["O", "4e", 0.2137, 0.7283, 0.5382], ["O", "4e", 0.2971, 0.1844, 0.6667], ["O", "4e", 0.3204, 0.5492, 0.267], ["O", "4e", 0.4766, 0.1523, 0.467]], "relaxed_in": "r²SCAN+rVV10", "starting_structure": "a measured one from the Crystallography Open Database"}, "ground_state": {"method": "r²SCAN+rVV10", "program": "dft", "energy_above_hull_meV_per_atom": 90, "magnetic_order": "none"}, "notes_on_the_results": {"notes": ["Every transition is moved up by 1.21 eV, which makes the least direct gap 4.45 eV, as in HSE06. That is also its band gap.", "The transition across r²SCAN+rVV10's least direct gap, at Γ, is forbidden or nearly so: its Kane energy 2|p|²/m is under 0.01 eV. The first transition at that point whose mean Kane energy is 1 eV or more lies 0.63 eV higher.", "Some polarisation reaches 1 per μm at 4.53 eV, and at 4.98 eV all of them do, a spread of 0.45 eV. The first polarisation lies along b and the last at 13° from c, 90° apart. In between, the strongest absorption falls back to 0.00 per μm, at 4.87 eV.", "Up to 11 eV, the mean ε₂, smoothed by 0.1 eV, has peaks of 6.8 at 5.1 eV, 0.37 at 6.2 eV, 1.1 at 7.1 eV and 1.8 at 8.1 eV.", "Local fields, which are strong in a molecule or a molecular ion, would lower the index most along its bonds, and can halve the birefringence, though they hardly changed a carbonate's. r²SCAN+rVV10 misplaces the f levels of La, so the transitions from or to them are unreliable.", "The onsets share the error of HSE06's gap. In our tests on crystals other than halides to which it gave 4 to 6 eV, HSE06 missed 14 measured band gaps by 0.4 eV on average, nearly always too narrow, and 28 edges of absorption by as much, either way."]}, "run_times": {"this_property": ["HSE06 single point with band energies (64 atoms, 12 k-points, bands at 7 k-points): 41 s on 32 vCPUs (AMD EPYC).", "r²SCAN+rVV10 single point with independent-particle optics (64 atoms, 36 k-points, 362 bands, k·p interpolation between the k-points): 56 s on 16 vCPUs (AMD EPYC).", "r²SCAN+rVV10 single point with independent-particle optics (64 atoms, 36 k-points, 1 k-point for the optics, 139 empty bands): 45 s on 16 vCPUs (AMD EPYC).", "Together these used 49 vCPU-minutes."]}}